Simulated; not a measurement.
{"formula": "Sr3Ga3Ge2SbO14", "space_group": "P321", "property": "Seebeck coefficient against doping and temperature", "of": {"carriers": "holes"}, "method": {"name": "Boltzmann equation at a constant relaxation time, on HSE06's bands with spin–orbit coupling, as our own script fitted them to its levels and r²SCAN's", "program": "The DFT code and BoltzTraP2 26.3.1"}, "notes": ["BoltzTraP2 interpolated the bands from 51 k-points that symmetry leaves distinct, and misses further points near the edges by about 3 meV.", "Each mass is that of one parabolic band with as many holes and the same conductivity or Seebeck coefficient.", "The values without an axis are for grains of all orientations side by side.", "While one sign of carrier conducts, the coefficient depends on how the relaxation time changes with energy, and not on its length. The second set of values has scattering in proportion to the density of states, which in doped crystals missed measurements by more, nearly always falling short, and sometimes had the wrong sign.", "Doping only moves the Fermi level in the static crystal's bands, which is crude at 10²¹ per cm³. Phonon drag and polarons are left out, and whether the crystal can be so doped or so heated isn't calculated.", "The remaining notes are on the crystal's structure and ground state.", "The gap in r²SCAN is typically 20 to 30% too narrow, by our tests."], "caution": "Some of these results are doubtful; see the notes after them.", "values": {"net_doping_per_cm3": [1e+18, 1e+19, 1e+20, 1e+21], "seebeck_coefficient_microvolt_per_K": {"300 K": [781, 582, 384, 185], "600 K": [822, 624, 425, 225], "900 K": [847, 649, 450, 250]}, "seebeck_coefficient_with_scattering_by_density_of_states_microvolt_per_K": {"300 K": [730, 532, 337, 160], "600 K": [799, 601, 402, 205], "900 K": [829, 630, 432, 233]}, "seebeck_coefficient_by_axis_microvolt_per_K": {"a": {"300 K": [772, 574, 375, 178], "600 K": [815, 617, 418, 218], "900 K": [842, 644, 446, 246]}, "c": {"300 K": [796, 598, 399, 197], "600 K": [832, 634, 435, 234], "900 K": [854, 655, 456, 256]}}, "conductivity_over_relaxation_time_1e18_per_ohm_m_s": {"300 K": [0.0037, 0.037, 0.37, 3.6], "600 K": [0.0029, 0.029, 0.29, 2.7], "900 K": [0.0022, 0.022, 0.22, 2.1]}, "conductivity_over_relaxation_time_by_axis_1e18_per_ohm_m_s": {"a": {"300 K": [0.0036, 0.036, 0.35, 3.4], "600 K": [0.0026, 0.026, 0.26, 2.4], "900 K": [0.0019, 0.019, 0.19, 1.8]}, "c": {"300 K": [0.004, 0.04, 0.4, 4.1], "600 K": [0.0034, 0.034, 0.34, 3.3], "900 K": [0.0027, 0.027, 0.27, 2.6]}}, "fermi_level_below_the_valence_band_top_eV": {"300 K": [-0.17, -0.11, -0.05, 0.02], "600 K": [-0.39, -0.27, -0.15, -0.03], "900 K": [-0.64, -0.46, -0.28, -0.09]}, "conductivity_mass_in_electron_masses": {"300 K": [7.6, 7.6, 7.6, 7.8], "600 K": [9.8, 9.8, 9.9, 10], "900 K": [13, 13, 13, 14]}, "seebeck_mass_in_electron_masses": {"300 K": [9.2, 9.2, 9.2, 8.4], "600 K": [6.4, 6.4, 6.3, 5.9], "900 K": [5.2, 5.2, 5.1, 4.9]}, "highest_power_factor_over_relaxation_time_1e10_W_per_m_K2_s": {"300 K": 12, "600 K": 14, "900 K": 13}, "doping_at_that_power_factor_per_cm3": {"300 K": 1e+21, "600 K": 1e+21, "900 K": 1e+21}, "seebeck_coefficient_at_that_power_factor_microvolt_per_K": {"300 K": 185, "600 K": 225, "900 K": 250}, "gap_of_these_bands_eV": 5.04}, "structure": {"cell": {"a": 8.38, "c": 5.13}, "sites": [["Sr", "3e", 0.4284, 0, 0], ["Ga", "3f", 0.7548, 0, 0.5], ["Ge", "2d", "1/3", "2/3", 0.4715], ["Sb", "1a", 0, 0, 0], ["O", "2d", "1/3", "2/3", 0.8059], ["O", "6g", 0.0897, 0.2187, 0.769], ["O", "6g", 0.16, 0.6974, 0.3239]], "relaxed_in": "r²SCAN", "starting_structure": "a calculated one from the Materials Cloud three-dimensional crystals database, as copied in the data set Massive Atomic Diversity"}, "ground_state": {"method": "r²SCAN", "program": "dft", "energy_above_hull_meV_per_atom": 0, "magnetic_order": "none"}, "notes_on_the_results": {"notes": ["The holes are so heavy that they may hop rather than move in bands, which the calculation assumes.", "The bands are r²SCAN's, corrected by a fit to HSE06's own levels at 36 k-points. Near the edges the fit misses a point that is left out of it by about 4 meV, on average.", "The bands have a gap of 5.04 eV, against a gap of 3.91 eV in r²SCAN with spin–orbit coupling.", "Within 0.3 eV of their top, the valence bands have maxima at A (one valley, in one spin–orbit branch), at A (one valley, 0.02 eV lower), at A (one valley, in one spin–orbit branch, 0.04 eV lower), at a point near k = (0.18, 0.08, 0) (one valley, 0.10 eV lower) and further off at other points. Here k is in the reciprocal axes of the conventional cell. Valleys with a barrier of under 15 meV between them count as one. Where the coupling parts the spins, a valley that is named for a point may lie beside it.", "The highest power factor is sought among the dopings of 10¹⁷ to 10²¹ per cm³ that give the coefficient the carriers' own sign, and leave the Fermi level within 0.5 eV of the gap. At 300, 600 and 900 K it is still rising at one of those limits."], "on_the_method": {"known_error": "In our only tests with gaps over 1 eV in r²SCAN, on three oxides and TiCoSb, whose gaps reach 2.2 eV, it fell short of all 14 measured coefficients, typically by a third."}}, "run_times": {"this_property": ["r²SCAN+SOC single point with band energies, 5 runs (23 atoms, 36 k-points): from 28 s (bands at 6 k-points) to 90 s (bands at 52 k-points) on 16 vCPUs (AMD EPYC), summing to 4.0 min.", "Gaussian-process model of a hybrid's correction to the bands, 3 runs: 1 to 2 s each on 4 vCPUs (AMD EPYC), summing to 4 s.", "HSE06+SOC single point with band energies, 4 runs (23 atoms, 16 k-points, light settings): from 3.0 min (bands at 6 k-points) to 3.8 min (bands at 9 k-points) on 32 vCPUs (AMD EPYC), summing to 14 min.", "BoltzTraP2, band interpolation and Boltzmann transport (23 atoms, 42 bands, 51 irreducible k-points): 9 s on 4 vCPUs (AMD EPYC).", "BoltzTraP2, band interpolation and search for valleys (23 atoms, 42 bands, 51 irreducible k-points): 3 s on 4 vCPUs (AMD EPYC).", "Together these used 8.3 vCPU-hours."]}}